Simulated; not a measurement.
{"formula": "PbFe(BO3)2", "space_group": "R-3", "property": "Bader charges", "method": {"name": "r²SCAN+U (U = 2.5 eV on Fe), with Bader's analysis of the density", "program": "our DFT code", "known_error": "In our tests on over 100 crystals, our DFT code's and VASP's mean charges of an element differed by 0.01 e in the median, and by about 0.3 e at most, in perchlorates, where our DFT code's match a calculation with all the electrons."}, "notes": ["A Bader charge is not an oxidation state: in a salt it's usually smaller, and in an alloy it also counts how the atoms share the space.", "Our own script averages the atoms' charges, and gives any maximum of the density on a bond between two like atoms of a non-metal or metalloid to those atoms.", "Electrons between the atoms, as in an electride, count as an atom's unless the density has a maximum there.", "The values leave out spin–orbit coupling.", "The remaining notes are on the crystal's structure and ground state.", "r²SCAN+U can choose the wrong magnetic order, or give one to a crystal that really has none."], "caution": "The crystal's structure or ground state is in some doubt; see the notes after the results.", "structure": {"cell": {"a": 4.867, "c": 15.722}, "sites": [["Pb", "3a", 0, 0, 0], ["Fe", "3b", 0, 0, 0.5], ["B", "6c", 0, 0, 0.2407], ["O", "18f", 0.0321, 0.4072, 0.909]], "relaxed_in": "r²SCAN+U (U = 2.5 eV on Fe)", "starting_structure": "a calculated one from the Alexandria database"}, "values": {"mean_charges_e": {"Pb": 1.78, "Fe": 2.02, "B": 2.41, "O": -1.44}, "mean_basin_volumes_Å3": {"Pb": 17.2, "Fe": 7.5, "B": 1.6, "O": 13.3}}, "ground_state": {"method": "r²SCAN+U", "program": "our DFT code", "energy_above_hull_meV_per_atom": 54, "magnetic_order": "ferromagnetic"}, "notes_on_the_results": {"notes": ["The remaining notes are on the crystal's structure and ground state.", "The Fe ions lie on a symmetry axis and, by a rough count from the net moment, may have their d level partly filled, and no run started from a Jahn–Teller distortion that alternates from ion to ion. So r²SCAN+U could have missed a gap that needs such a distortion, or an order of the orbitals or charges.", "The crystal comes out as a metal with its U, which suits insulators: a U favours moments, and an order of charges or orbitals that would open a gap can be missed."]}, "run_times": {"this_property": ["Our DFT code, r²SCAN+U single point with Bader charges (10 atoms, 800 k-points, spin-polarised): 31 s on 16 vCPUs (Intel Xeon)."]}}